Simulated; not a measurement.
{"formula": "CaMg6In6", "space_group": "Immm", "property": "orbital make-up of the electronic states", "method": {"name": "r²SCAN, with Löwdin's projections of the states", "program": "our DFT code", "known_error": "In our tests on 61 crystals, our DFT code and VASP agreed within 0.05 eV on a centre and 1 point on a share nine times in ten, but another choice of orbitals often changes a share by 10 to 60% of itself, and typically moves a centre by 0.1 eV, or by 0.3 for an early metal's d and 0.7 for a metal's p."}, "notes": ["Our DFT code projects the states on free atoms' orbitals, made orthogonal by Löwdin's method, and our own script averages over energy, so counts and shares are approximate.", "A shell's centre is the mean energy of the middle 80% of its filled states, over all its element's atoms, and its marks are the means around their 10% and 90% points. Its count includes its share of the bonds, so a formally empty shell has one too.", "Energies are from the Fermi level, and states are counted down to −17 eV. A shell may have gaps between its marks, so its centre is a mean and needn't be a level. Weight in a distant band can pull a mark far out, and the centre too.", "Densities of states are of both spins, and are converged to about 5%, except beside narrow peaks and in dips. Those at the Fermi level are averaged over about 0.1 eV, so beside a steep edge they take in its tail.", "The rest of the states lies in shells that aren't named, such as most elements' outer s, or in no orbital, as between the atoms. Most metals' empty p shells aren't projected on, so their neighbours' counts and shares take in part of that weight.", "The empty d shell of Ca is projected on for the shares, and not for the counts.", "The d shell of Ca is wide enough to take in part of the neighbours' states, so its weight at the Fermi level can be too high.", "These states are calculated without spin–orbit coupling, which would split In 5p."], "values": {"filled_shells": {"In 5s": {"electrons_per_atom": 1.5, "centre_eV": -5.29, "lower_mark_eV": -7.9, "upper_mark_eV": -1.6}, "In 5p": {"electrons_per_atom": 2.8, "centre_eV": -2.53, "lower_mark_eV": -6.2, "upper_mark_eV": -0.5}}, "states_at_the_fermi_level_per_eV_per_atom": 0.31, "mean_states_per_eV_per_atom_in_ranges_from_the_fermi_level": {"−1.5 to 0 eV": 0.4, "−0.3 to 0 eV": 0.35, "0 to 0.3 eV": 0.34, "0 to 1.5 eV": 0.4}, "shares_at_the_fermi_level_percent": {"In 5p": 60, "In 5s": 13, "Ca 3d": 8, "the rest": 19}, "states_at_the_fermi_level_per_eV_per_atom_of_its_element": {"Ca 3d": 0.31, "In 5s": 0.089, "In 5p": 0.4}}, "structure": {"cell": {"a": 6.127, "b": 9.762, "c": 10.474}, "sites": [["Ca", "2a", 0, 0, 0], ["Mg", "4h", 0, 0.2579, 0.5], ["Mg", "8k", 0.25, 0.25, 0.25], ["In", "4g", 0, 0.3487, 0], ["In", "4i", 0, 0, 0.3418], ["In", "4j", 0.5, 0, 0.1749]], "relaxed_in": "r²SCAN", "starting_structure": "a calculated one from the Alexandria database"}, "ground_state": {"method": "r²SCAN", "program": "our DFT code", "energy_above_hull_meV_per_atom": 34, "magnetic_order": "none"}, "notes_on_the_results": {"notes": ["Within 1.5 eV of the Fermi level the density of states, per eV and atom and averaged over about 0.1 eV, is highest (0.52) at the upper end of that range. Within 1.5 eV of the Fermi level it is lowest (0.31) at the Fermi level."]}, "run_times": {"this_property": ["Our DFT code, r²SCAN single point with density of states, 2 runs (13 atoms, 7×7×7 k-mesh, 13×13×13 k-mesh for the density of states): 55 to 61 s each on 16 vCPUs (AMD EPYC).", "Of these, the runs added for the analysis of the shells (methods run: r²SCAN) used 16 vCPU-minutes.", "Of these, the runs added for the analysis of the Fermi level (methods run: r²SCAN) used 15 vCPU-minutes.", "A calculation may also rest on runs that weren't added for it."]}}